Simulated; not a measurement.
{"formula": "Rb2SrSn2Te4", "space_group": "C2/m", "property": "band gap", "method": {"name": "HSE06, without phonons or spin–orbit coupling, but for the values that name the coupling", "program": "dft", "known_error": "In our tests on 150 semiconductors to which it gave 1 to 4 eV, HSE06 missed the measured gap by 0.3 eV on average, and was up to about 1 eV too narrow in ionic ones."}, "notes": ["HSE06's band edges were sought on its k-mesh, at points where the ground state's bands lie at or near their edges, and where its own levels pointed to a narrower gap. So a place that symmetry doesn't fix is usually taken from those bands, and is only rough.", "The change that spin–orbit coupling makes to the gap is from HSE06 made self-consistent with it.", "In our tests on 16 gaps under 4 eV, HSE06 with the coupling was 0.2 eV narrower than measured on average, and it can be 1 eV narrower in an ionic crystal.", "Coordinates of k are in the reciprocal axes of the conventional cell."], "structure": {"cell": {"a": 18.611, "b": 4.457, "c": 9.329, "beta": 118.39}, "sites": [["Rb", "4i", 0.1145, 0, 0.5457], ["Sr", "2a", 0, 0, 0], ["Sn", "4i", 0.2962, 0, 0.946], ["Te", "4i", 0.197, 0, 0.2618], ["Te", "4i", 0.4568, 0, 0.2148]], "relaxed_in": "r²SCAN+rVV10", "starting_structure": "a calculated one from the Alexandria database"}, "values": {"band_gap_eV": 1.08, "gap_type": "indirect, but nearly direct", "valence_top_at": "near k = (0.05, 0.07, −0.01)", "conduction_bottom_at": "Γ", "least_direct_gap_eV": 1.11, "least_direct_gap_at": "Γ", "band_gap_with_spin_orbit_eV": 1.01, "least_direct_gap_with_spin_orbit_eV": 1.03}, "ground_state": {"method": "r²SCAN+rVV10", "program": "dft", "energy_above_hull_meV_per_atom": 7, "band_gap_eV": 0.87, "band_gap_with_spin_orbit_eV": 0.81, "magnetic_order": "none"}, "notes_on_the_results": {"notes": ["At their nearest, the two edges' k-points lie 0.10 Å⁻¹ apart."]}, "run_times": {"this_property": ["HSE06 single point with band energies, 2 runs (9 atoms): 9 s (15 k-points, bands at 1 k-point) and 15 s (48 k-points, bands at 3 k-points) on 16 vCPUs.", "HSE06+SOC single point with band energies (9 atoms, 15 k-points, bands at 1 k-point): 36 s on 16 vCPUs (AMD EPYC).", "Together these used 16 vCPU-minutes."]}}